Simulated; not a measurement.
{"formula": "CaTaF7", "space_group": "P2_1/m", "property": "Bader charges", "method": {"name": "r²SCAN, with Bader's analysis of the density", "program": "our DFT code", "known_error": "In our tests on over 100 crystals, our DFT code's and VASP's mean charges of an element differed by 0.01 e in the median, and by about 0.3 e at most, in perchlorates, where our DFT code's match a calculation with all the electrons."}, "notes": ["Sites are numbered by element in the order of the structure's list, and are given only where an element's atoms differ by 0.05 e or more.", "A Bader charge is not an oxidation state: in a salt it's usually smaller, and in an alloy it also counts how the atoms share the space.", "Our own script averages the atoms' charges, and gives any maximum of the density on a bond between two like atoms of a non-metal or metalloid to those atoms.", "The values leave out spin–orbit coupling.", "The remaining notes are on the crystal's structure and ground state.", "The gap of a halide in r²SCAN is typically 25 to 35% too narrow, by our tests."], "caution": "The crystal's structure or ground state is in some doubt; see the notes after the results.", "values": {"mean_charges_e": {"Ca": 1.76, "Ta": 3.3, "F": -0.72}, "charges_of_unlike_sites_e": {"F1": -0.7, "F2": -0.74, "F3": -0.73, "F4": -0.75, "F5": -0.7}, "mean_basin_volumes_Å3": {"Ca": 11.8, "Ta": 8.5, "F": 12.6}}, "structure": {"cell": {"a": 4.758, "b": 7.04, "c": 6.505, "beta": 94.57}, "sites": [["Ca", "2e", 0.028, 0.25, 0.3208], ["Ta", "2e", 0.4762, 0.25, 0.7805], ["F", "2e", 0.1734, 0.25, 0.9576], ["F", "2e", 0.6041, 0.25, 0.4982], ["F", "2e", 0.6684, 0.25, 0.0602], ["F", "4f", 0.1942, 0.0753, 0.6316], ["F", "4f", 0.3125, 0.5184, 0.2159]], "relaxed_in": "r²SCAN", "starting_structure": "a guess, made by putting other elements into another crystal's structure, and relaxing or resizing it with learned potentials"}, "ground_state": {"method": "r²SCAN", "program": "our DFT code", "energy_above_hull_meV_per_atom": 14, "magnetic_order": "none"}, "notes_on_the_results": {"notes": ["The remaining notes are on the crystal's structure and ground state.", "The crystal lies 14 meV per atom above another structure of this formula, one from the Materials Project in space group P2_1/c."]}, "run_times": {"this_property": ["Our DFT code, r²SCAN single point with Bader charges (18 atoms, 200 k-points): 9 s on 16 vCPUs (AMD EPYC)."]}}